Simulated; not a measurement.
{"formula": "PO2F", "space_group": "P2_12_12_1", "property": "electric field gradients and quadrupole couplings", "method": {"name": "r²SCAN+rVV10", "program": "dft", "known_error": "In our tests on 74 crystals, 83 quadrupole couplings of various elements lay typically 10% from the measured ones, and within 25% four times in five, though small ones can be far off."}, "notes": ["The gradients are for atoms at rest. Vzz is the tensor's principal value of largest size. A coupling is the size of eQVzz/h, for the isotope's tabulated quadrupole moment Q (Stone, IAEA, INDC(NDS)-0833, 2021). A site's number counts its element's sites in the structure's order.", "The remaining notes are on the crystal's structure and ground state.", "The gap in r²SCAN+rVV10 is typically 20 to 30% too narrow, by our tests."], "caution": "The crystal's structure or ground state is in some doubt; see the notes after the results.", "structure": {"cell": {"a": 4.597, "b": 4.745, "c": 8.902}, "sites": [["P", "4a", 0.3104, 0.1588, 0.0941], ["O", "4a", 0.134, 0.2812, 0.9558], ["O", "4a", 0.2365, 0.2608, 0.2421], ["F", "4a", 0.2192, 0.158, 0.5698]], "relaxed_in": "r²SCAN+rVV10", "starting_structure": "a calculated one from the Open Quantum Materials Database"}, "values": {"sites": {"P": {"Vzz_1e21_V_per_m2": -7.86, "asymmetry": 0.07}, "O1": {"Vzz_1e21_V_per_m2": 14.8, "asymmetry": 0.3, "Vzz_axis": "at 20° to its shortest bond (to P)", "isotope": "17O", "quadrupole_coupling_size_MHz": 9.17, "highest_NQR_line_MHz": 2.7}, "O2": {"Vzz_1e21_V_per_m2": 7.26, "asymmetry": 0.04, "Vzz_axis": "towards a neighbouring P", "isotope": "17O", "quadrupole_coupling_size_MHz": 4.49, "highest_NQR_line_MHz": 1.35}, "F": {"Vzz_1e21_V_per_m2": 18.0, "asymmetry": 0.07}}}, "ground_state": {"method": "r²SCAN+rVV10", "program": "dft", "energy_above_hull_meV_per_atom": 15, "magnetic_order": "none"}, "notes_on_the_results": {"notes": ["By Löwdin's projections, O1's p orbital along the axis of Vzz holds 1.47 electrons, and the two across it 1.81 each on average; O2's p orbital along the axis of Vzz holds 1.57 electrons, and the two across it 1.72 each on average. These counts move charge from anions to cations, so they compare only between sites with like neighbours, and to about 0.03 electron. In our tests such counts followed large changes of a gradient, but not always those of about 10%.", "The remaining notes are on the crystal's structure and ground state.", "The crystal's relaxation moved far from the starting structure."]}, "run_times": {"this_property": ["r²SCAN+rVV10 single point with electric field gradients (16 atoms, 192 k-points): 25 s on 4 vCPUs (AMD EPYC).", "r²SCAN+rVV10 single point (16 atoms, 192 k-points): 32 s on 4 vCPUs (AMD EPYC).", "Together these used 3.8 vCPU-minutes."]}}